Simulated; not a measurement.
{"formula": "Ag3Zn4Al4", "space_group": "P-1", "property": "electric field gradients and quadrupole couplings", "method": {"name": "r²SCAN", "program": "dft", "known_error": "In our tests on 74 crystals, 83 quadrupole couplings of various elements lay typically 10% from the measured ones, and within 25% four times in five, though small ones can be far off."}, "notes": ["The gradients are for atoms at rest. Vzz is the tensor's principal value of largest size. A coupling is the size of eQVzz/h, for the isotope's tabulated quadrupole moment Q (Stone, IAEA, INDC(NDS)-0833, 2021). A site's number counts its element's sites in the structure's order."], "caution": "Some of these results are doubtful; see the notes after them.", "values": {"sites": {"Ag1": {"Vzz_1e21_V_per_m2": 3.26, "asymmetry": 0.67}, "Ag2": {"Vzz_1e21_V_per_m2": 2.81, "asymmetry": 0.83}, "Zn1": {"Vzz_1e21_V_per_m2": -2.16, "asymmetry": 0.82, "isotope": "67Zn", "quadrupole_coupling_size_MHz": 6.36, "highest_NQR_line_MHz": 1.73}, "Zn2": {"Vzz_1e21_V_per_m2": 2.33, "asymmetry": 0.74, "isotope": "67Zn", "quadrupole_coupling_size_MHz": 6.88, "highest_NQR_line_MHz": 1.9}, "Al1": {"Vzz_1e21_V_per_m2": 1.23, "asymmetry": 0.97, "isotope": "27Al", "quadrupole_coupling_size_MHz": 4.35, "highest_NQR_line_MHz": 1.15}, "Al2": {"Vzz_1e21_V_per_m2": 1.02, "asymmetry": 0.83, "Vzz_axis": "at 88° to its shortest bond (to Zn)", "isotope": "27Al", "quadrupole_coupling_size_MHz": 3.63, "highest_NQR_line_MHz": 0.987}}}, "structure": {"cell": {"a": 4.846, "b": 6.352, "c": 6.447, "alpha": 111.98, "beta": 105.69, "gamma": 95.01}, "sites": [["Ag", "1a", 0, 0, 0], ["Ag", "2i", 0.1004, 0.8079, 0.3672], ["Zn", "2i", 0.1928, 0.64, 0.7314], ["Zn", "2i", 0.4588, 0.0958, 0.8209], ["Al", "2i", 0.2755, 0.4478, 0.0887], ["Al", "2i", 0.3555, 0.2722, 0.4536]], "relaxed_in": "r²SCAN", "starting_structure": "a calculated one from the Alexandria database"}, "ground_state": {"method": "r²SCAN", "program": "dft", "energy_above_hull_meV_per_atom": 59, "magnetic_order": "none"}, "notes_on_the_results": {"notes": ["At Al1, a coarser mesh of k-points changes the gradient by 6%.", "By Löwdin's projections, Al1's p orbital along the axis of Vzz holds 0.85 electrons, and the two across it 0.94 each on average; Al2's p orbital along the axis of Vzz holds 0.87 electrons, and the two across it 0.97 each on average. These counts move charge from anions to cations, so they compare only between sites with like neighbours, and to about 0.03 electron. In our tests an imbalance of under 0.2 electron followed the gradient poorly.", "At Ag1, Ag2, Zn1 and Zn2, a coarser mesh of k-points may change the gradient by up to a quarter, or by 0.04 × 10²¹ V/m² where it is small.", "Where the asymmetry is near 1, Vzz's sign and axis say little."]}, "run_times": {"this_property": ["r²SCAN single point with electric field gradients, 2 runs (11 atoms): 19 s (560 k-points) and 34 s (1,134 k-points) on 16 vCPUs (AMD EPYC).", "r²SCAN single point (11 atoms, 560 k-points): 18 s on 16 vCPUs (AMD EPYC).", "Together these used 19 vCPU-minutes."]}}